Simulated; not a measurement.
{"formula": "SrTiO3", "space_group": "I4/mcm", "property": "Seebeck coefficient against doping and temperature", "of": {"carriers": "electrons"}, "method": {"name": "Boltzmann equation at a constant relaxation time, on HSE06's bands with spin–orbit coupling, as our own script fitted them to its levels and r²SCAN's", "program": "The DFT code and BoltzTraP2 26.3.1"}, "notes": ["BoltzTraP2 interpolated the bands from 220 k-points that symmetry leaves distinct, and misses further points near the edges by about 1 meV.", "Each mass is that of one parabolic band with as many electrons and the same conductivity or Seebeck coefficient.", "The values without an axis are for grains of all orientations side by side.", "While one sign of carrier conducts, the coefficient depends on how the relaxation time changes with energy, and not on its length. The second set of values has scattering in proportion to the density of states, which in doped crystals missed measurements by more, nearly always falling short, and sometimes had the wrong sign.", "Doping only moves the Fermi level in the static crystal's bands, which is crude at 10²¹ per cm³. Phonon drag and polarons are left out, and whether the crystal can be so doped or so heated isn't calculated.", "The remaining notes are on the crystal's structure and ground state.", "The gap in r²SCAN is typically 20 to 30% too narrow, by our tests."], "caution": "Some of these results are doubtful; see the notes after them.", "structure": {"cell": {"a": 5.518, "c": 7.827}, "sites": [["Sr", "4b", 0, 0.5, 0.25], ["Ti", "4c", 0, 0, 0], ["O", "4a", 0, 0, 0.25], ["O", "8h", 0.2333, 0.7333, 0]], "relaxed_in": "r²SCAN", "starting_structure": "a calculated one from the Materials Project"}, "values": {"net_doping_per_cm3": [1e+18, 1e+19, 1e+20, 1e+21], "seebeck_coefficient_microvolt_per_K": {"300 K": [-598, -401, -214, -76], "600 K": [-698, -500, -305, -131], "900 K": [-751, -553, -356, -169]}, "seebeck_coefficient_with_scattering_by_density_of_states_microvolt_per_K": {"300 K": [-520, -326, -154, -42], "600 K": [-632, -434, -244, -94], "900 K": [-696, -498, -303, -134]}, "seebeck_coefficient_by_axis_microvolt_per_K": {"a": {"300 K": [-602, -405, -216, -76], "600 K": [-700, -502, -307, -132], "900 K": [-752, -554, -357, -170]}, "c": {"300 K": [-590, -393, -208, -75], "600 K": [-694, -496, -302, -130], "900 K": [-748, -550, -353, -167]}}, "conductivity_over_relaxation_time_1e18_per_ohm_m_s": {"300 K": [0.04, 0.4, 4.1, 40], "600 K": [0.04, 0.4, 4.0, 39], "900 K": [0.039, 0.39, 3.9, 37]}, "conductivity_over_relaxation_time_by_axis_1e18_per_ohm_m_s": {"a": {"300 K": [0.038, 0.38, 3.9, 39], "600 K": [0.039, 0.39, 3.9, 38], "900 K": [0.038, 0.38, 3.8, 37]}, "c": {"300 K": [0.045, 0.45, 4.4, 42], "600 K": [0.043, 0.43, 4.2, 40], "900 K": [0.041, 0.41, 4.0, 39]}}, "fermi_level_above_the_conduction_band_bottom_eV": {"300 K": [-0.1, -0.04, 0.03, 0.16], "600 K": [-0.27, -0.15, -0.03, 0.14], "900 K": [-0.47, -0.29, -0.11, 0.11]}, "conductivity_mass_in_electron_masses": {"300 K": [0.7, 0.7, 0.69, 0.71], "600 K": [0.71, 0.71, 0.71, 0.73], "900 K": [0.73, 0.73, 0.73, 0.75]}, "seebeck_mass_in_electron_masses": {"300 K": [2.2, 2.3, 2.3, 2.6], "600 K": [2.4, 2.4, 2.5, 2.5], "900 K": [2.4, 2.4, 2.5, 2.4]}, "highest_power_factor_over_relaxation_time_1e10_W_per_m_K2_s": {"300 K": 24, "600 K": 67, "900 K": 110}, "doping_at_that_power_factor_per_cm3": {"300 K": 5e+20, "600 K": 9e+20, "900 K": 1e+21}, "seebeck_coefficient_at_that_power_factor_microvolt_per_K": {"300 K": -106, "600 K": -136, "900 K": -169}, "gap_of_these_bands_eV": 3.37}, "ground_state": {"method": "r²SCAN", "program": "dft", "energy_above_hull_meV_per_atom": 0, "magnetic_order": "none"}, "notes_on_the_results": {"notes": ["The bands are r²SCAN's, corrected by a fit to HSE06's own levels at 42 k-points. Near the edges the fit misses a point that is left out of it by about 1 meV, on average.", "The bands have a gap of 3.37 eV, against a gap of 2.29 eV in r²SCAN with spin–orbit coupling.", "Within 0.3 eV of their bottom, the conduction bands have minima at Γ (one valley, shared by 2 bands) and at Γ (one valley, 0.03 eV higher).", "The highest power factor is sought among the dopings of 10¹⁷ to 10²¹ per cm³ that give the coefficient the carriers' own sign, and leave the Fermi level within 0.5 eV of the gap. At 900 K it is still rising at one of those limits."], "on_the_method": {"known_error": "In our only tests with gaps over 1 eV in r²SCAN, on three oxides and TiCoSb, whose gaps reach 2.2 eV, it fell short of all 14 measured coefficients, typically by a third."}}, "run_times": {"this_property": ["r²SCAN+SOC single point with band energies, 3 runs (10 atoms, 75 k-points): from 9 s (bands at 40 k-points) to 17 s (bands at 115 k-points) on 16 vCPUs (AMD EPYC), summing to 40 s.", "r²SCAN+SOC single point with band energies (10 atoms, 75 k-points, bands at 12 k-points): 13 s on 4 vCPUs (AMD EPYC).", "Gaussian-process model of a hybrid's correction to the bands, 3 runs: 1 to 2 s each on 4 vCPUs (Intel Xeon), summing to 4 s.", "HSE06+SOC single point with band energies, 2 runs (10 atoms, 75 k-points, light settings): 62 s (bands at 18 k-points) and 1.8 min (bands at 12 k-points) on 16 vCPUs.", "BoltzTraP2, band interpolation and Boltzmann transport (10 atoms, 10 bands, 220 irreducible k-points): 8 s on 4 vCPUs (Intel Xeon).", "BoltzTraP2, band interpolation and search for valleys (10 atoms, 10 bands, 220 irreducible k-points): 5 s on 4 vCPUs (Intel Xeon).", "Together these used 57 vCPU-minutes."]}}